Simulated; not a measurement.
{"formula": "BaCu2P2", "space_group": "I4/mmm", "property": "Bader charges", "method": {"name": "r²SCAN, with Bader's analysis of the density", "program": "our DFT code", "known_error": "In our tests on over 100 crystals, our DFT code's and VASP's mean charges of an element differed by 0.01 e in the median, and by about 0.3 e at most, in perchlorates, where our DFT code's match a calculation with all the electrons."}, "notes": ["A Bader charge is not an oxidation state: in a salt it's usually smaller, and in an alloy it also counts how the atoms share the space.", "Our own script averages the atoms' charges, and gives any maximum of the density on a bond between two like atoms of a non-metal or metalloid to those atoms.", "Electrons between the atoms, as in an electride, count as an atom's unless the density has a maximum there."], "caution": "The crystal's structure or ground state is in some doubt; see the notes after the results.", "values": {"mean_charges_e": {"Ba": 1.25, "Cu": 0.21, "P": -0.84}, "mean_basin_volumes_Å3": {"Ba": 22.6, "Cu": 13.3, "P": 20.3}}, "structure": {"cell": {"a": 4.304, "c": 9.701}, "sites": [["Ba", "2a", 0, 0, 0], ["Cu", "4d", 0, 0.5, 0.25], ["P", "4e", 0, 0, 0.3744]], "relaxed_in": "r²SCAN", "starting_structure": "a calculated one from the Open Quantum Materials Database"}, "ground_state": {"method": "r²SCAN", "program": "our DFT code", "energy_above_hull_meV_per_atom": 77, "magnetic_order": "none"}, "notes_on_the_results": {"notes": ["The remaining notes are on the crystal's structure and ground state.", "Started from a learned potential's guess instead, DFT relaxes the crystal into another form, with space group I4/mmm and 19.24 Å³ per atom, which is 55 meV per atom lower.", "Another structure of this formula, one built by analogy with a form of BaCu₂As₂, in space group I4/mmm too, with much the same sites but 7% larger in volume, lies 55 meV per atom below the crystal."]}, "run_times": {"this_property": ["Our DFT code, r²SCAN single point with Bader charges (5 atoms, 972 k-points): 23 s on 4 vCPUs (Intel Xeon)."]}}